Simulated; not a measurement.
{"formula": "Y2Mo4O15", "space_group": "P2_1/c", "property": "point defect", "of": {"defect": "interstitial Y"}, "method": {"name": "r²SCAN supercell at one k-point, searched from several starting structures in PBEsol, corrected for its size, and set against HSE06's band edges", "program": "VASP 6.6.1, with our DFT code for the band edges and the permittivity, and pydefect 0.10.1 for the correction"}, "notes": ["Charges from +3 to −1 were calculated, in a supercell of 84 atoms whose images lie 11.0 Å apart. There, at one mean-value k-point, away from Γ, VASP relaxed 17 defect structures with PBEsol, and then, with r²SCAN, the best at each charge that the defect held. A relaxation stops, often at its first step in the second functional, once it is predicted to gain under 4 meV more in the first or 8 meV in the second, and that gain is counted. One that runs out of steps may have up to 50 meV left. The size correction (after Kumagai and Oba) uses a static permittivity of 8.0 to 9.1 by axis.", "Each charge's spin was chosen at a k-point that splits degenerate levels, and in PBEsol unless another came close there, so a higher one may be the true one. Only its likeliest places were calculated, so a lower one may have been missed. Only the nearest neighbours are listed, so longer bonds may be left out.", "The remaining notes are on the crystal's structure and ground state.", "In a wide-gap oxide of Ti, V, Nb, Ta, Mo or W, the gap in r²SCAN is typically 0 to 15% below the measured edge of absorption, by our tests."], "caution": "Some of these results are doubtful; see the notes after them.", "structure": {"cell": {"a": 6.818, "b": 9.605, "c": 10.587, "beta": 105.27}, "sites": [["Y", "4e", 0.2892, 0.0231, 0.7246], ["Mo", "4e", 0.1196, 0.0962, 0.1551], ["Mo", "4e", 0.4195, 0.7435, 0.9893], ["O", "2a", 0, 0, 0], ["O", "4e", 0.0523, 0.0292, 0.2914], ["O", "4e", 0.1108, 0.2227, 0.6461], ["O", "4e", 0.2557, 0.6352, 0.3843], ["O", "4e", 0.2814, 0.6529, 0.0821], ["O", "4e", 0.3767, 0.0567, 0.1812], ["O", "4e", 0.3802, 0.168, 0.9006], ["O", "4e", 0.4791, 0.1266, 0.6039]], "relaxed_in": "r²SCAN", "starting_structure": "a measured one from the Crystallography Open Database"}, "values": {"stable_charges": null, "transition_levels": null, "formation_energy_with_fermi_level_at_valence_band_top_eV": null, "formation_energy_with_fermi_level_in_mid_gap_eV": null}, "ground_state": {"method": "r²SCAN", "program": "our DFT code", "energy_above_hull_meV_per_atom": 0, "magnetic_order": "none"}, "notes_on_the_results": {"notes": ["The band edges are HSE06's, by our DFT code, 4.8 eV apart. Aligned by the mean electrostatic potential, HSE06's valence-band top lies 0.69 eV below r²SCAN's, and its conduction-band bottom 0.35 eV above r²SCAN's, whose gap is 3.76 eV with the supercell's settings. Unless it is said below, a deep level stays put while those edges move, so its depth changes by that edge's shift.", "The defect's levels aren't settled, since at a charge of −1 a run didn't finish or didn't settle.", "The study goes on without counting those runs of the defect, so none of the numbers below is settled. As the Fermi level rises through the gap, the defect's charge goes from +3 to +2, then +1, then 0. (+3/+2) lies 3.40 eV above the valence-band top and 1.40 eV below the conduction-band bottom. (+2/+1) lies 3.62 eV above the valence-band top and 1.18 eV below the conduction-band bottom. (+1/0) lies 4.00 eV above the valence-band top and 0.80 eV below the conduction-band bottom.", "At a charge of +3, it has 6 O at 2.23 to 2.30 Å. At a charge of +2, with one unpaired electron and 74% of the atoms' spin on one Mo, it has 7 O at 2.25 to 2.63 Å, and one O atom has moved 0.8 Å towards it. At a charge of +1, with two unpaired electrons and 85% of the atoms' spin on two Mo, it has 7 O at 2.25 to 2.65 Å, and one O atom has moved 0.8 Å towards it. At a charge of 0, with three unpaired electrons and 80% of the atoms' spin on three Mo, it has 7 O at 2.26 to 2.52 Å, and one O atom has moved 0.8 Å towards it.", "Formation energy, not settled: 1.13 eV with the Fermi level in mid-gap (−6.06 eV at the valence-band top and 4.95 eV at the conduction-band bottom), under the conditions of growth that favour the defect most, with a chemical potential, counted from the element at 0 K, of −8.19 eV for Y, in equilibrium with solid Y₂Mo₃O₁₂ (structure by analogy) and solid Mo₄O₁₁ from OQMD. Under the conditions that favour it least, it costs 0.98 eV more. Where the energy is below zero, the defect would form until it had moved the Fermi level.", "At a charge of +2 the defect can capture a hole from the valence-band top, which frees 3.40 eV. Its luminescence isn't settled, since its levels aren't, so these numbers are only for information. The atoms then rearrange, by 66.9 amu^½ Å in mass-weighted distance, and give 1.63 eV to phonons, so the emission peaks at 1.77 eV. Of that relaxation, 0.59 eV is the correction for the cell's size, mostly for the ions' polarisation beyond it. The motion and its forces are only those within the cell. An atom moves by 1.5 Å or more, so that distance is too long if a like site lies nearer. By the forces that set off that motion, the phonons' mean energy is 59 meV, and so the Huang–Rhys factor is 27. That makes the band 0.73 eV wide at half its height in the cold, and 0.81 eV at 300 K. The two states' parabolas cross 0.48 eV up, which is the classical barrier to capture without light. Any error in HSE06's gap passes into these energies.", "At a charge of −1 at least one starting structure didn't settle, or rearranged the whole cell, and is left out. The spin isn't settled, since with one unpaired electron the charge of 0 lies only about 0.01 eV higher than with three."], "on_the_method": {"known_error": "This sort of defect wasn't checked systematically, but donors' levels deeper than 0.1 eV were 0.4 eV from measured ones on average, and anion vacancies' 0.6 eV; formation energies were 0.5 eV off for Schottky and Frenkel pairs, nearly all in halides, and a like calculation of neutral oxygen vacancies was 0.8 eV off."}}, "run_times": {"this_property": ["Our DFT code, r²SCAN single point (42 atoms, 20 k-points): 65 s on 4 vCPUs (Intel Xeon Platinum 8259CL).", "Our DFT code, HSE06 single point with band energies (42 atoms, 12 k-points, bands at 2 k-points): 2.4 min on 32 vCPUs (AMD EPYC).", "Our DFT code, r²SCAN single point with band energies (42 atoms, 36 k-points, bands at 4 k-points): 15 s on 16 vCPUs (AMD EPYC).", "Our DFT code, r²SCAN DFPT Γ-point phonons, permittivity and Born charges with their ground state (42 atoms, 20 k-points, further k-points of its own for the field's response): 2.8 min on 16 vCPUs (AMD EPYC).", "pydefect, finite-size charge corrections, 19 runs: 2 to 4 s each on 4 vCPUs, summing to 49 s.", "Its runs, timed or not, include those on the perfect crystal, and any on an element, but not those behind its hull of competing phases."]}}